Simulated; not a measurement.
{"formula": "Ti0.733Zr0.267C", "space_group": "Fm-3m", "property": "random alloy", "of": {"alloy": "Ti1-xZrxC", "x": 0.267}, "method": {"name": "r²SCAN on a special quasirandom cell of 60 atoms, at 0 K and without the entropy of mixing", "program": "The DFT code, and icet 4.0 for the arrangement", "known_error": "We have no test on such alloys, and in our tests on eight alloys of two metals, the mixing energy missed the measured or fitted one by 17 meV per atom on average, and by 48 in Cu–Au."}, "notes": ["Neither end member was found to have moments, and the cell was calculated without spin.", "The distances are means over each shared site's 6 nearest atoms."], "values": {"mixing_energy_meV_per_atom": 64.1, "interaction_parameter_eV_per_shared_site": 0.655, "formation_energy_eV_per_atom": -0.922, "density_g_per_cm3": 5.41, "volume_Å3_per_atom": 10.96, "volume_above_vegards_law_percent": 0.9, "mean_nearest_neighbour_distances_Å": {"Ti–C": 2.2, "Zr–C": 2.27}}, "structure": {"cell": {"a": 4.443}, "sites": [[{"Ti": 0.733, "Zr": 0.267}, "4a", 0, 0, 0], ["C", "4b", 0.5, 0.5, 0.5]], "relaxed_in": "r²SCAN", "starting_structure": "one between the relaxed TiC and ZrC, both begun in the structure of TiC, which is a measured one from the Crystallography Open Database"}, "ground_state": {"method": "r²SCAN", "program": "dft", "energy_above_hull_meV_per_atom": 64}, "notes_on_the_results": {"notes": ["The mixing energy takes the end members on the cell's own k-points, and would be 64.2 meV per atom with them on their usual meshes. In our tests on small cells of metals, the k-points left errors of up to 4 meV per atom in the mixing energy.", "The structure is the supercell's average, in TiC's symmetry, and the atoms lie up to 0.11 Å from its sites. A learned potential took the relaxation's first steps, and DFT finished it.", "The formation energy is relative to ω-Ti (lower in r²SCAN than its usual form), ω-Zr (lower in r²SCAN than its usual form) and graphite."]}, "run_times": {"this_property": ["r²SCAN single point, 4 runs (2 atoms): from 4 s (432 k-points, spin-polarised) to 6 s (14×14×14 k-mesh, spin-polarised, light settings) on 4 vCPUs (Intel Xeon), summing to 19 s.", "r²SCAN relaxation, 2 runs (2 atoms): 6 s (16×16×16 k-mesh, 5 steps) and 10 s (22×22×22 k-mesh, 4 steps) on 4 vCPUs (Intel Xeon).", "r²SCAN single point with band energies (2 atoms, 13×13×13 k-mesh, bands at 298 k-points): 6 s on 4 vCPUs (Intel Xeon).", "The learned potential PET-MAD, first guess at the structure, which DFT may not use (2 atoms): 13 s on 4 vCPUs (AMD EPYC).", "r²SCAN single point, 6 runs (2 atoms): from 5 s (2,000 k-points, light settings) to 27 s (4,500 k-points) on 4 vCPUs (Intel Xeon), summing to 69 s.", "r²SCAN single point (60 atoms, 150 k-points): 4.1 min on 16 vCPUs (Intel Xeon).", "r²SCAN relaxation, 2 runs (2 atoms, 4 steps): 11 s (15×15×15 k-mesh) and 13 s (20×20×20 k-mesh) on 4 vCPUs (Intel Xeon).", "r²SCAN relaxation (60 atoms, 64 k-points, 4 steps): 3.0 min on 16 vCPUs (Intel Xeon).", "r²SCAN single point with band energies (2 atoms, 12×12×12 k-mesh, bands at 256 k-points): 3 s on 4 vCPUs (AMD EPYC 9R45).", "The learned potential PET-MAD, relaxations of the shaken end members, with the choice of their supercell (60 atoms): 43 s on 4 vCPUs (AMD EPYC).", "icet and the learned potential PET-MAD, search for a special quasirandom structure, and its relaxation to start DFT from (60 atoms): 29 s on 4 vCPUs (AMD EPYC).", "Together these used 2.1 vCPU-hours.", "Its runs, timed or not, include those on its pure end members."]}}